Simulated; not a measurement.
{"formula": "Ca11Mn2N10", "space_group": "Cm", "property": "band gap", "method": {"name": "HSE06, without phonons or spin–orbit coupling", "program": "dft", "known_error": "In our tests on 44 magnetic insulators of 3d metals, HSE06 missed the measured gap, mostly an edge of absorption, by 0.7 eV on average, and was usually too wide."}, "notes": ["HSE06 can hold up moments and open a false gap in a compound that is really a metal, as many with one d electron or a mixed valence are.", "Coordinates of k are in the reciprocal axes of the conventional cell.", "The remaining notes are on the crystal's structure and ground state.", "r²SCAN can choose the wrong magnetic order, or give one to a crystal that really has none."], "caution": "The crystal's structure or ground state is in some doubt; see the notes after the results.", "values": {"band_gap_eV": 1.53, "gap_type": "direct", "valence_top_at": "zone-boundary point k = (0, 1, 0)", "conduction_bottom_at": "zone-boundary point k = (0, 1, 0)", "least_direct_gap_eV": 1.53, "sizes_of_the_largest_moments_within_atomic_spheres_μB": {"Mn": 0.89, "N": 0.12}}, "structure": {"cell": {"a": 6.326, "b": 10.414, "c": 12.294, "beta": 93.58}, "sites": [["Ca", "2a", 0, 0, 0], ["Ca", "2a", -0.2027, 0, 0.6373], ["Ca", "2a", 0.2183, 0, 0.2556], ["Ca", "4b", 0.2068, 0.2152, 0.5026], ["Ca", "4b", 0.315, 0.305, 0.2477], ["Ca", "4b", 0.3983, 0.1935, 1.0167], ["Ca", "4b", 0.2519, 0.1965, 0.7558], ["Mn", "2a", 0.6283, 0, 0.3849], ["Mn", "2a", 0.5857, 0, 0.8778], ["N", "2a", 0.3122, 0, 0.8928], ["N", "2a", 0.8861, 0, 0.3657], ["N", "4b", 0.1051, 0.166, 0.1313], ["N", "4b", -0.0389, 0.1965, 0.6329], ["N", "4b", 0.2061, 0.3575, 0.9012], ["N", "4b", 0.4854, 0.1422, 0.3669]], "relaxed_in": "r²SCAN", "starting_structure": "a calculated one from the Materials Project"}, "ground_state": {"method": "r²SCAN", "program": "dft", "energy_above_hull_meV_per_atom": 79, "band_gap_eV": 0.4, "magnetic_order": "ferromagnetic", "kind_of_order_is_decided_in_this_method": false}, "notes_on_the_results": {"notes": ["Both edges belong to the majority spin.", "The remaining notes are on the crystal's structure and ground state.", "The crystal's relaxation moved far from the starting structure.", "The magnetic order is undecided, since the lowest states are too close to rank with confidence."]}, "run_times": {"this_property": ["HSE06 single point with band energies (23 atoms, 24 k-points, bands at 2 k-points, spin-polarised): 2.0 min on 16 vCPUs (AMD EPYC)."]}}